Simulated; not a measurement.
{"formula": "Li5CrF8", "space_group": "Cmmm", "property": "Bader charges", "method": {"name": "r²SCAN+U (U = 1 eV on Cr), with Bader's analysis of the density", "program": "our DFT code", "known_error": "In our tests on over 100 crystals, our DFT code's and VASP's mean charges of an element differed by 0.01 e in the median, and by about 0.3 e at most, in perchlorates, where our DFT code's match a calculation with all the electrons."}, "notes": ["Sites are numbered by element in the order of the structure's list, and are given only where an element's atoms differ by 0.05 e or more.", "A Bader charge is not an oxidation state: in a salt it's usually smaller, and in an alloy it also counts how the atoms share the space.", "Our own script averages the atoms' charges, and gives any maximum of the density on a bond between two like atoms of a non-metal or metalloid to those atoms.", "The remaining notes are on the crystal's structure and ground state.", "In our tests on five chlorides and bromides, the gap in r²SCAN with a U was up to 1.5 eV too narrow. We have tested no fluoride, whose gap may be several eV too narrow.", "r²SCAN+U can choose the wrong magnetic order, or give one to a crystal that really has none."], "caution": "The crystal's structure or ground state is in some doubt; see the notes after the results.", "structure": {"cell": {"a": 5.707, "b": 8.192, "c": 5.849}, "sites": [["Li", "2a", 0, 0, 0], ["Li", "8m", 0.25, 0.25, 0.2253], ["Cr", "2d", 0, 0, 0.5], ["F", "4i", 0, 0.2342, 0], ["F", "4j", 0, 0.2329, 0.5], ["F", "8o", 0.2258, 0, 0.2608]], "relaxed_in": "r²SCAN+U (U = 1 eV on Cr)", "starting_structure": "a calculated one from the Open Quantum Materials Database"}, "values": {"mean_charges_e": {"Li": 0.92, "Cr": 2.01, "F": -0.82}, "charges_of_unlike_sites_e": {"F1": -0.9, "F2": -0.81, "F3": -0.79}, "mean_basin_volumes_Å3": {"Li": 2.9, "Cr": 7.3, "F": 14.3}}, "ground_state": {"method": "r²SCAN+U", "program": "our DFT code", "energy_above_hull_meV_per_atom": 41, "magnetic_order": "ferromagnetic", "kind_of_order_is_decided_in_this_method": false}, "notes_on_the_results": {"notes": ["The remaining notes are on the crystal's structure and ground state.", "The magnetic order is undecided, since the lowest states are too close to rank with confidence.", "The gap depends on the order: in r²SCAN+U and on the same k-points, another state, with opposed spins and no net moment, has a gap that is 0.07 eV wider."]}, "run_times": {"this_property": ["Our DFT code, r²SCAN+U single point with Bader charges (14 atoms, 360 k-points, spin-polarised): 18 s on 16 vCPUs (Intel Xeon)."]}}